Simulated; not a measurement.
{"formula": "C6H8N2O3", "space_group": "P-1", "property": "relaxed structure and formation energy", "method": {"name": "r²SCAN+rVV10", "program": "dft", "known_error": "On molecular and organic crystals with hydrogen in our tests, none with a Hubbard U, it put 14 formation energies 0.1 eV per atom below their measured enthalpies, and made volumes 5% too small, on average. Its competing phases and elements may have used any of our builds. Put on one zero, their energies agreed within 0.13 meV per atom in nine of ten, but about one magnetic run in fifty ended in another state."}, "notes": ["The hull is built from a list of measured and predicted phases of these elements, in the same method. Most of those were relaxed by a learned potential and then loosely by DFT, which in a few left the potential's cell as it was.", "The formation energy leaves out zero-point energy, which matters with so much hydrogen, and in our tests those of compounds rich in N–H bonds lay 0.06 to 0.19 eV per atom below their measured enthalpies.", "The cohesive energy is relative to free atoms, and not to free molecules.", "An organic compound can lie far above the hull and still keep, since its bonds change only over high barriers.", "The groups are judged by their atoms' distances, and leave out bonds to metals.", "A label such as C1 counts that element's sites, in the structure's order.", "The formation energy is relative to graphite, H₂ molecules, O₂ molecules and N₂ molecules.", "Our list of phases has no other structure of this formula, so none was compared.", "In a crystal of molecules, the gap in r²SCAN+rVV10 was typically 35 to 45% narrower than by G₀W₀ in our tests."], "structure": {"cell": {"a": 5.942, "b": 7.65, "c": 8.323, "alpha": 114.27, "beta": 93.39, "gamma": 94.26}, "sites": [["C", "2i", 0.0422, 0.2592, 0.1443], ["C", "2i", 0.0669, 0.8208, 0.596], ["C", "2i", 0.0924, 0.8196, 0.7588], ["C", "2i", 0.3852, 0.4418, 0.154], ["C", "2i", 0.3942, 0.9651, 0.7154], ["C", "2i", 0.4173, 0.4452, 0.7125], ["H", "2i", 0.0778, 0.2385, 0.5014], ["H", "2i", 0.2885, 0.5331, 0.1103], ["H", "2i", 0.2943, 0.3868, 0.7752], ["H", "2i", 0.298, 0.9095, 0.1395], ["H", "2i", 0.3342, 0.9233, 0.3559], ["H", "2i", 0.3334, 0.5366, 0.6614], ["H", "2i", 0.4386, 0.3264, 0.0376], ["H", "2i", 0.4732, 0.3257, 0.6012], ["O", "2i", 0.0145, 0.7569, 0.0054], ["O", "2i", 0.2374, 0.3547, 0.2395], ["O", "2i", 0.306, 0.9146, 0.8379], ["N", "2i", 0.2557, 0.913, 0.5681], ["N", "2i", 0.4005, 0.9425, 0.2522]], "relaxed_in": "r²SCAN+rVV10", "before_relaxation": {"source": "a measured one from the Crystallography Open Database", "space_group": "P-1", "cell": {"a": 6.13, "b": 7.823, "c": 8.396, "alpha": 113.59, "beta": 93.83, "gamma": 95.56}, "sites": [["C", "2i", 0.0378, 0.2567, 0.1467], ["C", "2i", 0.0705, 0.8185, 0.595], ["C", "2i", 0.0944, 0.819, 0.7547], ["C", "2i", 0.3751, 0.4369, 0.1566], ["C", "2i", 0.389, 0.9627, 0.712], ["C", "2i", 0.4295, 0.4533, 0.7111], ["H", "2i", 0.0576, 0.2374, 0.487], ["H", "2i", 0.299, 0.5214, 0.1171], ["H", "2i", 0.3226, 0.3995, 0.7659], ["H", "2i", 0.323, 0.919, 0.15], ["H", "2i", 0.346, 0.922, 0.333], ["H", "2i", 0.36, 0.5373, 0.6687], ["H", "2i", 0.4237, 0.338, 0.0535], ["H", "2i", 0.4787, 0.3517, 0.6126], ["O", "2i", 0.0178, 0.7622, 0.0021], ["O", "2i", 0.2277, 0.3524, 0.2411], ["O", "2i", 0.3043, 0.9145, 0.8349], ["N", "2i", 0.2569, 0.91, 0.5657], ["N", "2i", 0.4077, 0.9433, 0.2513]]}}, "values": {"formation_energy_eV_per_atom": -0.373, "energy_above_hull_meV_per_atom": 221, "cohesive_energy_eV_per_atom": 4.75, "band_gap_eV": 3.12, "gap_is_direct": false, "least_direct_gap_eV": 3.14, "density_g_per_cm3": 1.52, "volume_Å3_per_atom": 9.01, "magnetic_order": "none", "covalent_groups_of_non_metals_per_formula_unit": {"C6H8N2O3": 1}, "dimensions_of_bonding": 0, "is_polar": false, "nearest_neighbours_Å": {"H–N": 1.01, "C–H": 1.08, "C–O": 1.22, "C–N": 1.32, "C–C": 1.36}, "neighbours": {"C1": "2 O at 1.22 and 1.34 Å and 1 C at 1.43 Å", "C2": "1 H at 1.08 Å, 1 C at 1.36 Å and 1 N at 1.36 Å (C–C–N 110°)", "C3": "2 C at 1.36 and 1.43 Å and 1 O at 1.39 Å", "C4": "2 H at 1.09 Å (109° apart), 1 O at 1.45 Å and 1 C at 1.50 Å (O–C–C 107°)", "C5": "2 N at 1.32 and 1.33 Å and 1 O at 1.35 Å", "C6": "3 H at 1.09 Å and 1 C at 1.50 Å", "H1, H2, H3, H6, H7 and H8": "1 C at 1.08 to 1.09 Å", "H4": "1 N at 1.01 Å, facing 1 O at 1.96 Å (N–H···O 143°)", "H5": "1 N at 1.03 Å, facing 1 N at 1.88 Å (N–H···N 171°)", "O1": "1 C at 1.22 Å", "O2 and O3": "2 C at 1.34 to 1.45 Å (104 to 116° apart)", "N1": "2 C at 1.33 and 1.36 Å (105° apart)", "N2": "2 H at 1.01 and 1.03 Å (119° apart) and 1 C at 1.32 Å"}, "lowest_mixture_of_other_formulas": [{"formula": "(NH4)2CO3·H2O", "space_group": "Pnma", "share_of_atoms": 0.447, "formation_energy_eV_per_atom": -0.855, "structure_is_from": "OQMD"}, {"formula": "NH4CH2O2N", "space_group": "Ibam", "share_of_atoms": 0.289, "formation_energy_eV_per_atom": -0.731, "structure_is_from": "the Materials Project"}, {"formula": "C", "share_of_atoms": 0.263}], "energy_above_that_mixture_meV_per_atom": 221}, "measured": ["Measured at 150 K: a = 6.130 Å, b = 7.823 Å, c = 8.396 Å, α = 113.59°, β = 93.83° and γ = 95.56° (Kennedy et al., Acta Crystallographica E, 2001; COD 2200528). The relaxed volume is 6.2% smaller. In the measured cell, the relaxed fractional coordinates put every atom but H within 0.10 Å of its measured place, and every H within 0.23 Å. A measured place of H is often rough, above all where it was found with X-rays, which hardly see H and put it too near the atom that it is bonded to."], "notes_on_the_results": {"notes": ["DFT reaches this structure both by itself and after a learned potential has taken the relaxation's first steps. No distortion of lower symmetry was looked for, except any that an order of spins or orbitals brings, so the crystal may be unstable against one.", "Its volume ends 6% smaller than in the measured structure from which it began. The calculation leaves out thermal and zero-point expansion.", "The strongest bonds, judged by their lengths, form separate C₆H₈O₃N₂ groups, and the shortest contact between those is H–N at 1.88 Å. Between atoms other than H it is O–N at 2.84 Å.", "No moments survive from a start with parallel spins.", "The band gap is indirect, from Γ to the zone-boundary point k = (0, 0, 0.5). The least direct gap lies at the zone-boundary point k = (0, 0, 0.5). Here k is in the reciprocal axes of the conventional cell."]}, "run_times": {"relaxation_and_ground_state": ["The learned potential PET-MAD, first guess at the structure, which DFT may not use (38 atoms): 31 s on 4 vCPUs (AMD EPYC).", "r²SCAN+rVV10 single point, 2 runs (38 atoms, spin-polarised): 11 s (30 k-points) and 13 s (36 k-points) on 16 vCPUs (AMD EPYC).", "r²SCAN+rVV10 relaxation, 4 runs (38 atoms): from 7 s (36 k-points, 2 steps) to 25 s (30 k-points, 18 steps) on 16 vCPUs (AMD EPYC), summing to 67 s.", "r²SCAN+rVV10 single point with band energies, 3 runs (38 atoms, 36 k-points): from 6 s (bands at 30 k-points) to 14 s (bands at 144 k-points) on 16 vCPUs (AMD EPYC), summing to 27 s.", "Together these used 34 vCPU-minutes."]}}